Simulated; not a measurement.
{"formula": "KMgP", "space_group": "P4/nmm", "property": "Seebeck coefficient against doping and temperature", "of": {"carriers": "holes"}, "method": {"name": "Boltzmann equation at a constant relaxation time, on r²SCAN's bands with spin–orbit coupling", "program": "The DFT code and BoltzTraP2 26.3.1", "known_error": "In our only tests with gaps over 1 eV in r²SCAN, on three oxides and TiCoSb, whose gaps reach 2.2 eV, it fell short of all 14 measured coefficients, typically by a third."}, "notes": ["BoltzTraP2 interpolated the bands from 231 k-points that symmetry leaves distinct, and misses further points near the edges by about 1 meV.", "Each mass is that of one parabolic band with as many holes and the same conductivity or Seebeck coefficient.", "While one sign of carrier conducts, the coefficient depends on how the relaxation time changes with energy, and not on its length. The second set of values has scattering in proportion to the density of states, which in doped crystals missed measurements by more, nearly always falling short, and sometimes had the wrong sign.", "Doping only moves the Fermi level in the static crystal's bands, which is crude at 10²¹ per cm³. Phonon drag and polarons are left out, and whether the crystal can be so doped or so heated isn't calculated.", "The remaining notes are on the crystal's structure and ground state.", "The gap in r²SCAN is typically 20 to 30% too narrow, by our tests."], "caution": "Some of these results are doubtful; see the notes after them.", "values": {"net_doping_per_cm3": [1e+18, 1e+19, 1e+20, 1e+21], "seebeck_coefficient_microvolt_per_K": {"300 K": [644, 446, 256, 94], "600 K": [737, 539, 342, 158], "900 K": [789, 591, 394, 203]}, "seebeck_coefficient_with_scattering_by_density_of_states_microvolt_per_K": {"300 K": [547, 352, 180, 43], "600 K": [663, 465, 271, 97], "900 K": [726, 527, 331, 149]}, "seebeck_coefficient_by_axis_microvolt_per_K": {"a": {"300 K": [645, 447, 257, 92], "600 K": [736, 538, 341, 156], "900 K": [788, 590, 392, 202]}, "c": {"300 K": [606, 409, 230, 153], "600 K": [770, 572, 378, 202], "900 K": [825, 627, 429, 236]}}, "conductivity_over_relaxation_time_1e18_per_ohm_m_s": {"300 K": [0.026, 0.26, 2.6, 25], "600 K": [0.023, 0.23, 2.3, 21], "900 K": [0.019, 0.19, 1.9, 18]}, "conductivity_over_relaxation_time_by_axis_1e18_per_ohm_m_s": {"a": {"300 K": [0.038, 0.38, 3.8, 37], "600 K": [0.034, 0.34, 3.3, 30], "900 K": [0.028, 0.28, 2.8, 26]}, "c": {"300 K": [0.0021, 0.021, 0.19, 1.8], "600 K": [0.0019, 0.019, 0.19, 2.0], "900 K": [0.0019, 0.019, 0.19, 1.9]}}, "fermi_level_below_the_valence_band_top_eV": {"300 K": [-0.12, -0.06, 0.01, 0.12], "600 K": [-0.3, -0.18, -0.06, 0.08], "900 K": [-0.52, -0.34, -0.16, 0.04]}, "conductivity_mass_in_electron_masses": {"300 K": [1.1, 1.1, 1.1, 1.1], "600 K": [1.2, 1.2, 1.2, 1.4], "900 K": [1.5, 1.5, 1.5, 1.6]}, "seebeck_mass_in_electron_masses": {"300 K": [3.2, 3.2, 3.3, 3.3], "600 K": [3.3, 3.3, 3.3, 3.3], "900 K": [3.3, 3.3, 3.3, 3.3]}, "highest_power_factor_over_relaxation_time_1e10_W_per_m_K2_s": {"300 K": 24, "600 K": 52, "900 K": 73}, "doping_at_that_power_factor_per_cm3": {"300 K": 5e+20, "600 K": 9e+20, "900 K": 1e+21}, "seebeck_coefficient_at_that_power_factor_microvolt_per_K": {"300 K": 137, "600 K": 163, "900 K": 203}, "gap_of_these_bands_eV": 2.29}, "structure": {"origin_choice": 2, "cell": {"a": 4.448, "c": 7.562}, "sites": [["K", "2c", 0.25, 0.25, 0.3602], ["Mg", "2a", 0.75, 0.25, 0], ["P", "2c", 0.25, 0.25, 0.8151]], "relaxed_in": "r²SCAN", "starting_structure": "a calculated one from the Materials Project"}, "ground_state": {"method": "r²SCAN", "program": "dft", "energy_above_hull_meV_per_atom": 0, "magnetic_order": "none"}, "notes_on_the_results": {"notes": ["The bands have a gap of 2.29 eV, against a gap of 2.30 eV without spin–orbit coupling.", "Within 0.3 eV of their top, the valence bands have maxima at Z (one valley), at Z (one valley, 0.04 eV lower), at a point near k = (0.17, 0.17, 0) (4 valleys, 0.11 eV lower) and at a point near k = (0.24, 0, 0.06) (4 valleys, 0.24 eV lower). Here k is in the reciprocal axes of the conventional cell. Valleys with a barrier of under 15 meV between them count as one.", "The values without an axis are for grains of all orientations side by side. It can conduct under 5% as well along c as it does at best, so the coefficient there is of little use.", "The highest power factor is sought among the dopings of 10¹⁷ to 10²¹ per cm³ that give the coefficient the carriers' own sign, and leave the Fermi level within 0.5 eV of the gap. At 900 K it is still rising at one of those limits."]}, "run_times": {"this_property": ["r²SCAN+SOC single point with band energies, 3 runs (6 atoms, 75 k-points): from 6 s (bands at 40 k-points) to 12 s (bands at 106 k-points) on 16 vCPUs (AMD EPYC), summing to 28 s.", "BoltzTraP2, band interpolation and Boltzmann transport (6 atoms, 7 bands, 231 irreducible k-points): 5 s on 4 vCPUs (AMD EPYC).", "BoltzTraP2, band interpolation and search for valleys (6 atoms, 7 bands, 231 irreducible k-points): 4 s on 4 vCPUs (AMD EPYC).", "Together these used 8.1 vCPU-minutes."]}}